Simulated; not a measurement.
{"material": "amorphous SiO₂/largely crystalline HfO₂ with an oxide layer of 50% Pm and 50% Sm, at 10.9×10¹⁴ cations/cm²", "family": "thinner and thicker dipole layers between amorphous silica and largely crystalline hafnia", "design": {"dopant": "Pm", "codopant": "Sm", "share": 50, "cations": 12}, "added_cations_1e14_per_cm2": {"Pm": 5.44, "Sm": 5.44}, "method": "Learned potentials made this structure. NEP89 quenched the two films, and PET-MAD relaxed them, and then, with every mass set to 25 u, melted the middle of the stack at 5000 K, held it at 3200 K for 4.5 ps, cooled it to 1400 K in 9 ps and then to 100 K, and relaxed it. r²SCAN in our DFT code at 500 eV (PAW, Γ point, dipole correction) then relaxed it for up to 12 steps, towards 0.12 eV/Å. Atoms tagged 0 stayed where the potentials put them, and those tagged 2 moved as one body. The undoped stacks' and crystalline oxides' values were calculated beforehand in our DFT code, with the same PAW files. A threshold shift is the vacuum step of a blank, which is the same stack with a layer of HfO₂, less this stack's. The learned potential is poor for open 4f shells, so it melted La in place of Pm, and only the DFT relaxation tells the two apart. There Pm is trivalent, with its 4f electrons held in the core, so their levels are left out of the gap. The learned potential is poor for open 4f shells, so it melted Y in place of Sm, and only the DFT relaxation tells the two apart. There Sm is trivalent, with its 4f electrons held in the core, so their levels are left out of the gap. The blank's layer has as many cations as this one. What HSE06 adds to the blank is taken from a blank with eight. No cell was tested for whether bonds still join the silica to the hafnia.", "check_against_measurements": "At this dose the method failed its check. With La, Al and Y, mean shifts from the blank were 0.37 V off, where predicting no shift gives 0.29, though the three came out in the measured order. From the stack with no layer, which wasn't the check's zero, they were 0.20 V off. The measured values were interpolated or scaled from other doses, and the other elements and quantities are unchecked at this one. No measured shift was compared for Pm. No measured shift was compared for Sm.", "limits": "There is no silicon channel, gate metal or fixed charge, and the layer was put at the interface by hand. The potentials have no explicit long-range electrostatics. PET-MAD's energies favour large dipoles more than r²SCAN's do, so it probably exaggerates differences between layers. The slab's free faces can set its gap. The melt's height is fixed by an assumed volume for each oxide, which the added thickness mostly repeats.", "note": "This is one small glass. Its step scatters from glass to glass by 0.6 to 1.2 V, depending on the layer, so only the mean of many is a prediction. A state's shares are as our DFT code divides it among the atoms, and another division would give other shares.", "caution": "Some of these results are doubtful; see the notes after them.", "zero_of_the_shifts": "The blank only adds HfO₂ to HfO₂, which should shift nothing, yet its vacuum step lies 0.41 ± 0.05 V from that of the stack with no layer, for an unknown cause. So the zero of these shifts is unsure by about that much, and those from the blank were mostly more negative than the measured ones.", "threshold_shift_of_all_cells_V": {"mean": -0.766, "standard_error": 0.071, "cells": 128, "mean_from_the_stack_with_no_layer": -0.356}, "r2SCAN": {"vacuum_step_hafnia_less_silica_eV": 1.126, "slab_gap_eV": 2.913, "highest_filled_state_shares": {"O": 0.94, "Si": 0.01, "Hf": 0.01, "Sm": 0.02, "Pm": 0.01}, "lowest_empty_state_shares": {"O": 0.7, "Si": 0.23, "Hf": 0.0, "Sm": 0.02, "Pm": 0.04}, "threshold_shift_V": -2.597, "largest_force_left_eV_per_angstrom": 0.194, "dopants": {"Pm": {"effective_coordination_number": 5.4, "oxygen_bond_angstrom": 2.361, "share_of_its_oxygens_on_Si": 0.2, "share_of_its_oxygens_on_Hf": 0.56}, "Sm": {"effective_coordination_number": 5.35, "oxygen_bond_angstrom": 2.314, "share_of_its_oxygens_on_Si": 0.35, "share_of_its_oxygens_on_Hf": 0.43}}, "Si_O_Si_bridges": 43, "oxygens_on_one_Si": 10, "O_O_bonds": 0}, "structure_from_the_learned_potentials": {"cell_angstrom": [10.5, 10.5, 30.0], "elements": "O O O O O Si Si O Si Si Si O Si Si O O O Si O Si Si O O Si Si Si O O O O O Si O O O O O O O O Si O O O Si O O O O O O O O Si O O O Si Si O Si Si Si O Si O Si O O O O O Hf O O O Hf O Hf O O O O O O O Hf O O O Hf Hf O O O O Hf O O O O O O Hf Hf O Hf O Hf O O Hf O O Hf Hf O O Hf O Hf O Hf O Hf O Hf O O Hf O Hf O O Hf O O O O O O O Hf Hf O Sm Pm O O Pm O Pm O Sm Pm O O O O O O Sm O O Pm Sm O Sm Sm O O O O Pm", "tags": "101011000000111100101101001100010011001110100001010111001011010010110110211222221212112212212221212111111112222111222112211211122212121221211211111111111111111111111111111111", "positions_angstrom": [[0.677, 3.009, 13.446], [6.463, 9.793, 5.005], [8.122, 5.721, 12.163], [7.145, 3.904, 5.386], [0.872, 5.497, 12.521], [9.436, 0.652, 8.804], [5.062, 9.721, 5.843], [4.737, 3.018, 5.929], [2.286, 0.317, 5.922], [1.471, 7.931, 7.191], [6.609, 5.971, 8.278], [3.157, 4.156, 7.659], [1.899, 6.334, 11.552], [0.696, 4.561, 13.904], [1.127, 8.066, 8.755], [4.379, 1.389, 12.828], [5.326, 6.929, 7.903], [5.747, 4.28, 6.12], [3.315, 6.459, 12.349], [3.699, 2.698, 7.118], [0.118, 8.262, 9.989], [5.091, 2.92, 10.828], [3.79, 0.089, 5.286], [5.404, 2.582, 12.436], [8.681, 3.822, 5.953], [6.807, 9.943, 8.272], [10.085, 9.902, 9.768], [4.642, 9.46, 11.835], [4.597, 8.189, 5.733], [6.177, 4.528, 7.671], [0.676, 4.201, 8.297], [3.985, 2.195, 9.861], [8.748, 3.639, 7.573], [8.982, 10.395, 5.066], [9.799, 4.925, 14.699], [6.955, 5.898, 9.86], [1.889, 9.407, 6.634], [8.011, 6.479, 7.557], [9.881, 2.098, 9.525], [7.812, 0.653, 8.788], [2.152, 4.344, 8.983], [4.516, 2.015, 8.337], [6.636, 0.42, 14.608], [9.978, 0.842, 7.282], [9.97, 1.032, 5.666], [5.452, 10.163, 7.382], [8.366, 7.775, 5.243], [2.574, 3.052, 9.898], [2.732, 6.909, 6.939], [1.093, 7.774, 11.226], [0.962, 0.732, 5.058], [2.124, 0.037, 12.473], [3.56, 0.759, 10.413], [3.626, 0.215, 11.965], [9.45, 2.54, 5.306], [2.49, 1.681, 6.796], [9.297, 7.299, 10.136], [7.912, 9.303, 5.584], [6.19, 9.198, 11.327], [6.338, 9.27, 9.67], [9.066, 6.73, 6.297], [8.468, 5.945, 10.619], [4.341, 6.862, 6.594], [4.889, 5.607, 5.689], [7.484, 0.736, 13.302], [9.337, 5.275, 5.616], [9.742, 3.643, 8.846], [7.219, 10.257, 12.002], [0.046, 7.358, 6.628], [2.166, 5.59, 10.05], [9.24, 4.622, 10.021], [7.828, 9.237, 7.217], [9.631, 9.473, 23.455], [4.062, 5.949, 21.226], [9.368, 0.737, 19.393], [0.243, 0.723, 23.176], [6.962, 7.723, 24.546], [5.811, 2.473, 24.986], [4.371, 2.471, 23.466], [3.003, 9.465, 24.928], [9.388, 9.406, 21.262], [0.558, 5.974, 24.991], [1.586, 9.46, 21.028], [5.811, 5.976, 24.986], [4.197, 5.222, 16.565], [6.787, 2.46, 21.05], [6.963, 4.224, 24.551], [3.001, 5.968, 24.939], [0.26, 5.805, 17.53], [0.244, 4.222, 23.179], [9.628, 2.474, 23.458], [2.74, 7.73, 20.847], [2.966, 0.722, 22.98], [5.491, 4.221, 23.17], [3.002, 2.464, 24.944], [9.486, 7.769, 15.679], [9.629, 5.974, 23.454], [4.014, 0.642, 19.303], [0.559, 2.471, 24.995], [2.086, 1.344, 16.251], [5.428, 9.507, 17.41], [4.124, 9.487, 21.336], [7.549, 5.863, 16.403], [5.327, 2.449, 19.477], [0.176, 5.938, 19.648], [3.935, 8.009, 19.252], [0.14, 9.539, 19.583], [5.492, 7.72, 23.16], [4.374, 5.969, 23.465], [2.968, 7.709, 22.98], [8.25, 2.477, 24.923], [7.964, 7.709, 20.811], [6.65, 7.864, 19.148], [1.564, 2.445, 21.143], [1.711, 7.719, 24.565], [1.709, 4.218, 24.571], [8.219, 4.223, 22.966], [9.388, 6.071, 21.262], [0.622, 7.637, 16.828], [8.218, 0.727, 22.966], [6.96, 0.724, 24.549], [4.119, 2.441, 21.282], [2.728, 0.729, 20.892], [8.25, 9.474, 24.916], [2.72, 4.192, 20.898], [1.318, 4.192, 19.355], [7.938, 0.752, 20.838], [2.966, 4.211, 22.987], [0.56, 9.471, 24.993], [4.376, 9.47, 23.457], [9.333, 2.505, 21.291], [1.711, 0.719, 24.567], [1.392, 0.767, 19.264], [0.247, 7.724, 23.171], [7.848, 4.215, 20.805], [5.811, 9.473, 24.979], [8.251, 5.977, 24.918], [3.841, 3.939, 19.213], [8.221, 7.721, 22.964], [6.854, 9.49, 21.052], [6.588, 0.764, 19.179], [5.489, 0.723, 23.164], [0.114, 2.446, 19.647], [5.392, 9.496, 19.574], [9.231, 7.799, 19.073], [3.541, 6.395, 14.87], [10.053, 0.931, 16.12], [6.547, 7.752, 11.832], [2.36, 7.892, 15.936], [0.324, 1.342, 12.104], [8.372, 10.134, 16.91], [2.474, 3.501, 17.113], [6.964, 2.194, 12.679], [9.111, 4.326, 17.044], [5.98, 4.034, 15.677], [9.109, 0.784, 13.547], [1.948, 4.866, 14.914], [1.267, 7.687, 19.165], [6.583, 4.023, 19.082], [5.836, 6.276, 14.241], [7.892, 2.682, 16.276], [6.574, 0.814, 16.755], [6.873, 5.974, 20.902], [0.085, 2.71, 17.522], [5.212, 5.943, 19.073], [8.27, 6.457, 14.332], [1.593, 5.99, 21.085], [5.573, 5.909, 12.148], [7.783, 8.155, 17.292], [5.148, 3.923, 13.273], [0.555, 9.544, 17.459], [9.258, 4.281, 19.322], [5.001, 2.382, 17.271], [3.008, 10.156, 17.253]]}, "structure_after_r2SCAN": {"cell_angstrom": [10.5, 10.5, 30.0], "elements": "O O O O O Si Si O Si Si Si O Si Si O O O Si O Si Si O O Si Si Si O O O O O Si O O O O O O O O Si O O O Si O O O O O O O O Si O O O Si Si O Si Si Si O Si O Si O O O O O Hf O O O Hf O Hf O O O O O O O Hf O O O Hf Hf O O O O Hf O O O O O O Hf Hf O Hf O Hf O O Hf O O Hf Hf O O Hf O Hf O Hf O Hf O Hf O O Hf O Hf O O Hf O O O O O O O Hf Hf O Sm Pm O O Pm O Pm O Sm Pm O O O O O O Sm O O Pm Sm O Sm Sm O O O O Pm", "tags": "101011000000111100101101001100010011001110100001010111001011010010110110211222221212112212212221212111111112222111222112211211122212121221211211111111111111111111111111111111", "positions_angstrom": [[0.538, 3.313, 13.429], [6.463, 9.793, 5.005], [8.105, 5.712, 12.061], [7.145, 3.904, 5.386], [0.937, 5.502, 12.093], [9.399, 0.69, 8.802], [5.062, 9.721, 5.843], [4.737, 3.018, 5.929], [2.286, 0.317, 5.922], [1.471, 7.931, 7.191], [6.609, 5.971, 8.278], [3.157, 4.156, 7.659], [1.916, 6.494, 11.287], [0.691, 4.924, 13.641], [1.114, 8.133, 8.724], [4.569, 1.543, 12.845], [5.326, 6.929, 7.903], [5.747, 4.28, 6.12], [3.316, 6.721, 12.024], [3.699, 2.698, 7.118], [0.066, 8.346, 9.924], [5.185, 3.032, 10.78], [3.79, 0.089, 5.286], [5.591, 2.724, 12.395], [8.681, 3.822, 5.953], [6.807, 9.943, 8.272], [10.039, 9.937, 9.696], [4.876, 9.615, 11.855], [4.597, 8.189, 5.733], [6.177, 4.528, 7.671], [0.676, 4.201, 8.297], [4.05, 2.282, 9.877], [8.748, 3.639, 7.573], [8.982, 10.395, 5.066], [9.879, 5.627, 14.268], [6.953, 5.956, 9.833], [1.889, 9.407, 6.634], [8.011, 6.479, 7.557], [9.892, 2.12, 9.521], [7.774, 0.7, 8.733], [2.159, 4.396, 8.944], [4.516, 2.015, 8.337], [7.048, 0.099, 14.203], [9.978, 0.842, 7.282], [9.97, 1.032, 5.666], [5.452, 10.163, 7.382], [8.366, 7.775, 5.243], [2.626, 3.16, 9.935], [2.732, 6.909, 6.939], [1.056, 7.923, 11.151], [0.962, 0.732, 5.058], [2.326, 0.182, 12.571], [3.64, 0.866, 10.471], [3.814, 0.34, 12.027], [9.45, 2.54, 5.306], [2.49, 1.681, 6.796], [9.292, 7.327, 10.052], [7.912, 9.303, 5.584], [6.386, 9.312, 11.265], [6.336, 9.202, 9.612], [9.066, 6.73, 6.297], [8.487, 5.97, 10.561], [4.341, 6.862, 6.594], [4.889, 5.607, 5.689], [7.785, 0.774, 12.966], [9.337, 5.275, 5.616], [9.746, 3.649, 8.836], [7.495, 10.439, 11.573], [0.046, 7.358, 6.628], [2.223, 5.766, 9.797], [9.23, 4.654, 9.954], [7.828, 9.237, 7.217], [9.612, 10.327, 22.801], [4.056, 6.807, 20.575], [9.389, 1.621, 18.808], [0.225, 1.578, 22.521], [6.944, 8.577, 23.892], [5.792, 3.327, 24.331], [4.353, 3.325, 22.811], [2.984, 10.319, 24.274], [9.354, 10.257, 20.621], [0.54, 6.828, 24.337], [1.573, 10.324, 20.41], [5.793, 6.831, 24.331], [4.116, 6.093, 16.29], [6.776, 3.337, 20.36], [6.945, 5.078, 23.897], [2.983, 6.822, 24.285], [0.25, 6.671, 16.955], [0.226, 5.076, 22.524], [9.61, 3.328, 22.804], [2.708, 8.59, 20.206], [2.947, 1.576, 22.326], [5.473, 5.075, 22.515], [2.984, 3.318, 24.29], [9.515, 8.622, 15.067], [9.611, 6.828, 22.8], [4.006, 1.473, 18.638], [0.541, 3.325, 24.341], [2.154, 2.068, 15.694], [5.38, 10.31, 16.769], [4.115, 10.338, 20.675], [7.518, 6.729, 15.849], [5.33, 3.294, 18.823], [0.192, 6.777, 19.042], [3.904, 8.846, 18.6], [0.116, 10.416, 18.99], [5.474, 8.574, 22.506], [4.356, 6.824, 22.81], [2.95, 8.563, 22.325], [8.232, 3.331, 24.269], [7.958, 8.56, 20.141], [6.605, 8.681, 18.521], [1.566, 3.304, 20.548], [1.693, 8.573, 23.91], [1.691, 5.072, 23.917], [8.2, 5.077, 22.312], [9.367, 6.943, 20.611], [0.54, 8.526, 16.332], [8.2, 1.582, 22.312], [6.941, 1.578, 23.894], [4.127, 3.256, 20.637], [2.741, 1.584, 20.254], [8.232, 10.328, 24.262], [2.725, 5.045, 20.271], [1.356, 5.031, 18.716], [7.923, 1.605, 20.191], [2.948, 5.065, 22.333], [0.542, 10.325, 24.338], [4.357, 10.324, 22.803], [9.309, 3.356, 20.675], [1.693, 1.573, 23.912], [1.412, 1.632, 18.65], [0.228, 8.578, 22.516], [7.848, 5.067, 20.177], [5.793, 10.327, 24.324], [8.232, 6.831, 24.264], [3.88, 4.775, 18.636], [8.203, 8.575, 22.309], [6.844, 10.341, 20.396], [6.58, 1.597, 18.513], [5.471, 1.577, 22.509], [0.137, 3.301, 19.08], [5.376, 10.332, 18.942], [9.22, 8.693, 18.408], [3.416, 7.127, 14.519], [10.218, 1.754, 15.671], [6.856, 7.924, 11.849], [2.304, 8.778, 15.499], [0.677, 1.639, 12.061], [8.45, 11.111, 16.488], [2.566, 4.163, 16.654], [7.116, 2.245, 12.569], [9.086, 5.124, 16.503], [5.945, 4.951, 15.486], [9.403, 0.968, 13.126], [2.006, 5.287, 14.537], [1.237, 8.56, 18.576], [6.603, 4.876, 18.279], [5.624, 6.713, 13.902], [7.801, 3.508, 15.574], [6.568, 1.635, 16.047], [6.859, 6.797, 20.238], [0.151, 3.528, 16.939], [5.186, 6.796, 18.57], [8.232, 7.242, 13.798], [1.589, 6.834, 20.466], [5.527, 6.017, 11.916], [7.627, 9.104, 16.555], [5.362, 4.092, 13.182], [0.567, 10.449, 16.888], [9.314, 5.101, 18.774], [4.896, 3.209, 16.67], [2.963, 10.88, 16.749]]}, "notes_on_the_results": {"known_limit": "Where our DFT code holds a lanthanide's 4f shell in the core, it uses pslibrary's PAW files with an added f projector. That projector was set by agreement with VASP, so a repeat in VASP isn't wholly independent. "}, "run_times": ["melt and quench of 2 cells with the learned potential PET-MAD, 64 runs (174 atoms): 3,325 to 5,804 s each on 4 vCPUs (AMD EPYC, Intel Xeon).", "r²SCAN relaxation in our DFT code, 128 runs (174 atoms): 193 to 1,130 s each on 16 vCPUs (AMD EPYC, Intel Xeon).", "HSE06 single point in our DFT code, 4 runs (174 atoms): 570 to 1,102 s each on 16 vCPUs (AMD EPYC, Intel Xeon)."]}